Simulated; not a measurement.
{"property": "core-level binding energies and their shifts (XPS)", "surface": "bare GaN(10-10)", "species": "What this step leaves on the surface.", "step": "Dissociative adsorption, on bare GaN(10-10): HfCl₄ dissociates at its bond to Cl", "equation": "HfCl₄ → HfCl₃* + Cl*", "notation": "A star marks what is bound to the surface.", "molecules": ["HfCl₄, hafnium tetrachloride"], "structure_from": "r²SCAN+rVV10 in our DFT code relaxed it, after a search with a learned potential. In that functional the step's energy is -3.67 eV, where a negative one is downhill. That doesn't show that the step occurs, and the product may have lower forms.", "series": ["Core levels after a step on several surfaces: HfCl₄ dissociates at its bond to Cl, changing the surface", "Core levels after a step on bare GaN(10-10): MCl₄ dissociates at its bond to Cl, changing the central atom M", "Core levels after a step on bare GaN(10-10): HfL₄ dissociates at its bond to L, changing the ligand L"], "slab": "The slab was cut from the bulk crystal, with 4 bilayers and a bare, relaxed back. The lowest 2 are held. Here its cell has 48 Ga, 48 N, Hf and 4 Cl in all, on 0.99 nm², which makes 1.01 of the added species per nm².", "definition": "A binding energy is the energy that takes one electron out of that atom's core shell, with the other electrons relaxed and the nuclei held, as in the main line of an X-ray photoelectron spectrum (XPS). It counts from the clean face's vacuum level, with the substrate's own lines held where they are on the clean face, as spectra are aligned in practice. A measured spectrum counts from the sample's Fermi level, and so lies several eV lower, so it's the distances between the lines here, the substrate's included, that compare with one. A shift is this line less the other, so that a positive one is a higher binding energy. Its initial-state part is the change in the depth of the shell's Kohn–Sham level without a hole, and its final-state part is the rest, which is negative where the hole is better screened. Satellites, multiplets and vibrations are left out.", "method": "Plane-wave PAW DFT in VASP 6.6.1, in r²SCAN, HSE06 and PBEsol, all on that one structure, with a cutoff of 450 eV, real-space projectors, Gaussian smearing of 0.05 eV, the Γ point, and the Coulomb kernel cut off across the vacuum. The PAW files are Ga_d, N_GW, Hf_sv_GW and Cl_GW. Each energy is the difference of two self-consistent total energies, with and without the hole (ΔSCF). The hole is spherical and has no spin, and the rest of the core is frozen. The runs have no spin. The electron leaves the slab. Our own classical correction turns the thin slab, with a hole in every cell, into a thick solid with one hole. It treats the hole as a charge in a layered dielectric (after Komsa and Pasquarello, Phys. Rev. Lett. 110, 095505, 2013), whose permittivity is the slab's own answer to a field in r²SCAN. With a hole the bands' fillings are held, with few or no empty bands, so VASP's warnings of too few bands and of their order are expected. The energy is minimised until a step gains under 3 meV, or for at most 16 steps (twice, if those still gain over 30), in PBEsol from the ground state's orbitals, and then in each other functional from the last one's. That aims at the state which grows out of the ground state, though where the hole pulls an empty level down, electrons can drift into it. Charges are Bader's, from critic2, and count the hole's own. They're only a rough guide to a shift, since a hole makes its atom's basin swell, and the border between two atoms of one element moves easily. So a species' gain of Bader electrons overstates what the hole draws from the slab, most of all where its atom is bonded to the surface. A bond here is a distance within about 0.4 Å of the sum of two covalent radii.", "scale": "The calculation gives only differences, so each functional is made to match one measured line of each element, which no shift depends on: Hf 4f7/2 at 14.2 eV from the Fermi level in hafnium (as given by the X-Ray Data Booklet), with HSE06 made to match r²SCAN on HfCl4 gas instead; Cl 2p3/2 at 207.39 eV in HCl gas (as given by Beach, 1985); Ga 2p3/2 at 1116.4 eV from the Fermi level in gallium (as given by the X-Ray Data Booklet), with HSE06 made to match r²SCAN on GaMe3 gas instead; N 1s at 405.52 eV in NH3 gas (as given by Jana and Herbert, 2023). ", "known_errors": "Our lab check was on OH, water and small molecules on oxides, half of them on TiO₂. r²SCAN missed 14 measured shifts between two lines of one element in one sample by 0.30 eV on average, or 11% of their mean size (HSE06 by 0.31 eV and PBEsol by 0.29 eV), and by 1.1 at most, and had the right sign in 14 of the 14 of 0.2 eV or more. It missed 4 distances between lines of unlike elements by 0.34 eV on average, or 0.16% (HSE06 by 0.26 eV and PBEsol by 0.53 eV), and by 0.5 at most. That met our own marks. It had no case like this one, with such a species on this sort of substrate, so these values' errors may be larger. A transition metal's own line in a compound is less sure: r²SCAN missed 6 measured shifts of Ti, Cr, Fe and Co between gases by 0.45 eV on average, or 18% (HSE06 by 0.30 eV). The scale of Hf and Ga is set in a metallic crystal, and carries over to other materials less well. On such scales r²SCAN's binding energies of gases were off from measurements by -0.1 to +0.1 eV for Sn, -1.2 to -0.3 eV for Ti, -1.1 to -0.3 eV for Cr, +0.3 to +0.4 eV for Fe and +0.2 to +0.9 eV for Co (at most 0.3%), and no other element was tested. A distance between such a line and another element's has that error too, and shifts between like compounds should be surer. On the molecules by which we chose the PAW files, r²SCAN's shifts differed on average from those of all-electron PySCF, whose whole core relaxes, by 0.04 eV for Hf (2%; 3 molecules; 0.25 eV in the final-state part alone), 0.09 eV for Cl (3%; 7 molecules; 0.03 eV in the final-state part alone), 0.04 eV for Ga (2%; 4 molecules; 0.29 eV in the final-state part alone) and 0.04 eV for N (1%; 8 molecules; 0.02 eV in the final-state part alone). In tests on a few insulators and semiconductors, a line moved by 0.03 eV on average and 0.16 at most with the holes twice as far apart, at the same coverage (21 holes, in PBEsol); by 0.03 eV on average and 0.10 at most with a thicker slab (9 holes, in PBEsol); by 0.01 eV on average and 0.08 at most with a finer k-mesh (15 holes, in PBEsol); by 0.03 eV on average and 0.13 at most with a cutoff of 600 eV and exact projectors (9 holes, in r²SCAN). Between our thin slabs of one compound, the distance of the substrate's own lines from each other varies by up to about 0.4 eV (0.7 in SrTiO₃). No shift of a surface species from a free molecule was checked against measurements, and such a one also has the error of the face's vacuum level. The lines are for this coverage, and include the field of the species in the other cells. In three PBEsol tests outside metals, a quarter of the coverage moved a line by 0.14 to 0.37 eV, or 14 to 27% of the species' change to the vacuum level. A line also depends on its structure: bonds 0.02 Å shorter moved one molecule's Hf 4f by 0.22 eV.", "substrate": {"about": "Its own lines are of a hole on one atom near the clean slab's middle, which is only 5 Å under its outermost atoms, moved by their initial-state shifts to the mean of that element's atoms there.", "binding_energy_eV": {"Ga 2p3/2": {"r²SCAN": 1121.56, "HSE06": 1121.52, "PBEsol": 1121.49}, "N 1s": {"r²SCAN": 401.79, "HSE06": 401.79, "PBEsol": 402.08}}, "electronic_permittivity_in_the_slab's_middle_in_r²SCAN": 5.9, "change_of_the_vacuum_level_from_the_clean_face's_in_r²SCAN_eV": 0.62}, "lines": [{"line": "Hf 4f7/2", "atom": "Hf1", "which_is": "Hf in Cl3Hf, bonded to 3 Cl, and to 2 N and Ga of the surface", "atoms_like_it_with_itself": 1, "bond_lengths_ang": {"Cl": [2.31, 2.53, 2.53], "surface N": [2.12, 2.13], "surface Ga": [2.67]}, "height_over_the_clean_face's_outermost_heavy_atom_ang": 1.5, "doubt": "Its energy was slow to settle, probably as electrons drifted into a level that the hole pulls down. So every functional's value may include some or all of that transfer, and a measured line may be split, or lie higher. ", "binding_energy_eV": {"r²SCAN": 22.09, "HSE06": 22.06, "PBEsol": 21.73}, "shifts": [{"from": "free HfCl4's Hf bonded to 4 Cl", "eV": {"r²SCAN": -2.18, "HSE06": -2.21, "PBEsol": -2.16}, "initial-state_part_in_r²SCAN_eV": -0.43, "final-state_part_in_r²SCAN_eV": -1.75}], "in_r²SCAN": {"bader_charge_without_and_with_the_hole_e": [2.36, 2.33], "species'_gain_of_bader_electrons_with_the_hole": 0.58, "correction_for_the_hole's_images_already_included_eV": 3.33}}, {"line": "Cl 2p3/2", "atom": "Cl2", "which_is": "Cl, bonded to Ga of the surface", "atoms_like_it_with_itself": 1, "bond_lengths_ang": {"surface Ga": [2.19]}, "height_over_the_clean_face's_outermost_heavy_atom_ang": 2.1, "binding_energy_eV": {"r²SCAN": 203.08, "HSE06": 203.0, "PBEsol": 203.15}, "shifts": [{"from": "free HfCl4's Cl bonded to Hf", "eV": {"r²SCAN": -3.05, "HSE06": -3.15, "PBEsol": -2.99}, "initial-state_part_in_r²SCAN_eV": -1.56, "final-state_part_in_r²SCAN_eV": -1.49}], "in_r²SCAN": {"bader_charge_without_and_with_the_hole_e": [-0.62, 0.07], "species'_gain_of_bader_electrons_with_the_hole": 0.25, "correction_for_the_hole's_images_already_included_eV": 3.42}}, {"line": "Cl 2p3/2", "atom": "Cl3", "which_is": "Cl in Cl3Hf, bonded to Hf, and to Ga of the surface", "atoms_like_it_with_itself": 2, "bond_lengths_ang": {"Hf": [2.53], "surface Ga": [2.41]}, "height_over_the_clean_face's_outermost_heavy_atom_ang": 2.1, "binding_energy_eV": {"r²SCAN": 204.32, "HSE06": 204.28, "PBEsol": 204.32}, "shifts": [{"from": "free HfCl4's Cl bonded to Hf", "eV": {"r²SCAN": -1.81, "HSE06": -1.87, "PBEsol": -1.82}, "initial-state_part_in_r²SCAN_eV": -0.23, "final-state_part_in_r²SCAN_eV": -1.58}], "in_r²SCAN": {"bader_charge_without_and_with_the_hole_e": [-0.64, 0.04], "species'_gain_of_bader_electrons_with_the_hole": 0.27, "correction_for_the_hole's_images_already_included_eV": 3.44}}, {"line": "Cl 2p3/2", "atom": "Cl4", "which_is": "Cl in Cl3Hf, bonded to Hf", "atoms_like_it_with_itself": 1, "bond_lengths_ang": {"Hf": [2.31]}, "height_over_the_clean_face's_outermost_heavy_atom_ang": 3.2, "binding_energy_eV": {"r²SCAN": 204.29, "HSE06": 204.27, "PBEsol": 204.31}, "shifts": [{"from": "free HfCl4's Cl bonded to Hf", "eV": {"r²SCAN": -1.84, "HSE06": -1.88, "PBEsol": -1.83}, "initial-state_part_in_r²SCAN_eV": -0.38, "final-state_part_in_r²SCAN_eV": -1.46}], "in_r²SCAN": {"bader_charge_without_and_with_the_hole_e": [-0.58, 0.11], "species'_gain_of_bader_electrons_with_the_hole": 0.29, "correction_for_the_hole's_images_already_included_eV": 3.61}}, {"line": "Ga 2p3/2", "atom": "Ga5", "which_is": "surface Ga bonded to 4 N, and to Hf of the species", "atoms_like_it_with_itself": 1, "bond_lengths_ang": {"N": [1.85, 1.93, 1.96, 2.01], "species Hf": [2.67]}, "height_over_the_clean_face's_outermost_heavy_atom_ang": -1.2, "binding_energy_eV": {"r²SCAN": 1122.08, "HSE06": 1122.04, "PBEsol": 1121.97}, "shifts": [{"from": "the substrate's own line", "eV": {"r²SCAN": 0.51, "HSE06": 0.53, "PBEsol": 0.48}, "initial-state_part_in_r²SCAN_eV": 0.64, "final-state_part_in_r²SCAN_eV": -0.13}], "in_r²SCAN": {"bader_charge_without_and_with_the_hole_e": [1.54, 1.84], "correction_for_the_hole's_images_already_included_eV": 3.15}}, {"line": "N 1s", "atom": "N6", "which_is": "surface N bonded to 3 Ga, and to Hf of the species", "atoms_like_it_with_itself": 2, "bond_lengths_ang": {"Ga": [1.96, 1.97, 2.01], "species Hf": [2.12]}, "height_over_the_clean_face's_outermost_heavy_atom_ang": 0.1, "binding_energy_eV": {"r²SCAN": 401.77, "HSE06": 401.82, "PBEsol": 402.03}, "shifts": [{"from": "the substrate's own line", "eV": {"r²SCAN": -0.02, "HSE06": 0.03, "PBEsol": -0.05}, "initial-state_part_in_r²SCAN_eV": -0.04, "final-state_part_in_r²SCAN_eV": 0.02}], "in_r²SCAN": {"bader_charge_without_and_with_the_hole_e": [-1.61, -1.35], "range_of_the_like_atoms'_initial-state_shifts_from_this_one_eV": [0.0, 0.35], "correction_for_the_hole's_images_already_included_eV": 3.22}}, {"line": "Ga 2p3/2", "atom": "Ga7", "which_is": "surface Ga bonded to 3 N, and to Cl of the species", "atoms_like_it_with_itself": 3, "bond_lengths_ang": {"N": [1.83, 1.93, 1.96], "species Cl": [2.38]}, "height_over_the_clean_face's_outermost_heavy_atom_ang": -0.1, "binding_energy_eV": {"r²SCAN": 1121.95, "HSE06": 1121.94, "PBEsol": 1121.85}, "shifts": [{"from": "the substrate's own line", "eV": {"r²SCAN": 0.39, "HSE06": 0.42, "PBEsol": 0.36}, "initial-state_part_in_r²SCAN_eV": 0.29, "final-state_part_in_r²SCAN_eV": 0.1}], "in_r²SCAN": {"bader_charge_without_and_with_the_hole_e": [1.58, 1.88], "range_of_the_like_atoms'_initial-state_shifts_from_this_one_eV": [-0.04, 0.15], "correction_for_the_hole's_images_already_included_eV": 3.19}}], "agreement_of_the_functionals": {"shifts_whose_sign_they_agree_on": 6, "shifts_whose_sign_they_disagree_on": 0, "other_shifts_within_0.1_eV_of_zero_in_one_or_more": 1, "their_mean_span": "0.07 eV, or 5% of the shifts' mean size"}, "clean_face's_top_atoms'_binding_energies_in_r²SCAN_eV": ["N bonded to 3 Ga, 0.0 Å deep: 400.98", "Ga bonded to 3 N, 0.3 Å deep: 1122.21", "Ga bonded to 4 N, 0.8 Å deep: 1121.22", "N bonded to 4 Ga, 0.9 Å deep: 402.21"], "structure": {"about": "In Å, with z along the outward normal. The atoms with lines are numbered, and the rest of the species and the slab's nearest atoms follow.", "cell_ang": [[10.845, 0.0, 0.0], [-4.937, 9.095, 0.0], [0.0, 0.0, 23.0]], "atoms": ["Hf1 0.00 0.00 0.00", "Cl2 3.54 -1.56 0.55", "Cl3 0.58 2.38 0.63", "Cl4 0.34 -1.58 1.64", "Ga5 0.03 0.08 -2.66", "N6 1.55 0.19 -1.44", "Ga7 -2.71 1.69 -1.58", "Cl -2.32 0.81 0.60", "N -3.57 3.30 -1.54", "N 0.33 -0.54 -4.38", "N -3.71 0.25 -2.38", "N -0.92 1.74 -2.38", "Ga 2.68 -1.43 -1.46", "Ga 2.78 1.54 -2.27", "N -0.98 -1.18 -1.48", "Ga 0.11 3.20 -1.58", "Ga 1.42 0.84 -5.18", "Ga -5.25 3.06 -2.30", "Ga -2.45 4.58 -2.31", "Ga -1.42 -0.70 -5.18", "Ga -1.26 2.37 -4.26", "N 1.59 -2.76 -2.38", "Ga -0.17 -2.87 -1.77", "Ga 1.29 -2.24 -4.29", "Ga -4.03 0.83 -4.26", "N 4.33 -1.26 -2.46", "Ga 5.34 0.16 -1.72", "Ga -2.80 -1.44 -2.29", "N 1.87 3.25 -2.38", "N 3.07 1.01 -4.21", "N 4.47 1.75 -1.51", "N 0.46 2.53 -5.15"]}, "run_times": ["the ground state of a slab in VASP, in PBEsol and then r²SCAN and then HSE06, with its answer to a field (101 atoms): 2,825 s on 16 vCPUs (AMD EPYC).", "a core hole of a slab in VASP, in PBEsol and then r²SCAN and then HSE06, 7 runs (101 atoms): 1,020 to 1,901 s each on 16 vCPUs (AMD EPYC, Intel Xeon)."]}